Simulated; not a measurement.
{"material": "I4₁/amd Mo₂N(001) on I-4 Ni₃P(110)", "family": "joints between two conductors", "design": {"substrate": "Ni3P", "film": "Mo2N", "fit": 1}, "method": "One abrupt interface between two stoichiometric slabs in vacuum, at 0 K, with the film strained to the substrate. Indices are on the axes of each space group's standard setting. Each crystal was relaxed beforehand in r²SCAN+rVV10 in VASP. The learned potential PET-MAD ranked its faces and endings, and with D3 chose the arrangement, and but for magnetic metals and some other magnets set the film's thinning and inner displacements and each slab's far face, which DFT holds as they are. r²SCAN+rVV10 in our DFT code (PAW, 480 eV, dipole correction) relaxed up to 6 Å on each side of the interface, and the same atoms of each slab alone, for up to three pairs of endings. The values are those of the pair with the highest work of separation less the cost of its two cuts, which is the potential's less what the bare slabs gain in DFT.", "check_against_measurements": {"summary": "The works were compared with published values for 30 pairs. The 6 pairs of solid elements, whose values rest on estimated surface energies, were 0.27 J/m² off (root mean square), but the 24 of a metal on a carbide, nitride or boride, mostly measured as liquid drops and then raised by 28% (the median by which the solid metals' calculated surface energies exceed their liquids' measured surface tensions), were 1.3 J/m² too high on average, and their differences hardly beat predicting none (1.15 against 1.26 J/m²). The work functions of 41 faces, nearly all of elements, were 0.31 eV off, and 0.11 eV too low on average. Works between other compounds, and the distance, are unchecked. About a fifth of the library was added after this comparison: most of its magnets, ordered alloys and semimetals, every crystal of over 24 atoms, and those with Pr, Nd or a noble gas.", "properties": {"work of separation": {"bar": "missed, with an error in a change of 1.18 J/m², against a bar of 0.45 and 1.44 for predicting no change", "least_change_taken_as_resolved": "1.45 J/m²"}, "contact potential": {"bar": "missed, with an error in a change of 0.41 eV, against a bar of 0.30 and 0.82 for predicting no change", "least_change_taken_as_resolved": "0.45 eV"}}}, "warnings": ["Nothing tests how far the two crystals would react in time, or whether this interface could be grown. Other faces, endings or oxygen contents can give very different values."], "substrate": {"formula": "Ni3P", "space_group": "I-4", "lattice_lengths_A": [8.844, 8.844, 4.317], "face": "(110)", "cells_in_the_ending": 1, "outer_planes_before_relaxing": "Ni₂, NiP at 0.4 Å, P at 1.0 Å, Ni at 1.3 Å", "on_the_relaxed_bare_face": "each element's outermost atom lies at a depth of 0.0 Å for Ni and 0.2 Å for P", "bare_work_function_eV": 4.89}, "film": {"formula": "Mo2N", "space_group": "I4_1/amd", "lattice_lengths_A": [4.255, 4.255, 7.913], "face": "(001)", "cells_in_the_ending": 1, "outer_planes_before_relaxing": "Mo₂N, Mo₂N at 2.1 Å", "on_the_relaxed_bare_face": "each element's outermost atom lies at a depth of 0.0 Å for N and 0.3 Å for Mo", "note": "The lattice lengths are the unstrained crystal's, and the bare levels the strained film's.", "bare_work_function_eV": 3.6}, "fit": "3 cells of Mo₂N(001) on 2 of Ni₃P(110), with [100] along [001], in 54.0 Å² and 118 atoms; the film is strained by +1.5% and −2.0% in the plane and +1.1% along its normal", "values": {"work_of_separation_J_per_m2": 3.26, "shortest_distance_across_A": 1.98, "contact_potential_eV": -1.29}, "standard_errors": {}, "definitions": {"work_of_separation_J_per_m2": "The energy to part the interface into two relaxed slabs, with the film still strained.", "shortest_distance_across_A": "The shortest distance between an atom of the substrate and one of the film.", "contact_potential_eV": "The film's work function less the substrate's, on the bare faces that join."}, "search": ["the learned potential PET-MAD, with D3's dispersion, relaxed 32 placings, and has a work of separation of 3.61 J/m² for this one", "Ni₃P ends, before relaxing and in one cell of its face, in Ni₂, NiP at 0.4 Å, P at 1.0 Å, Ni at 1.3 Å", "Mo₂N ends, before relaxing and in one cell of its face, in Mo₂N, Mo₂N at 2.1 Å"], "other_endings": [], "bonding": "shortest distance across 1.98 Å (N–Ni, the film's atom first); contacts within 1.17 times their covalent radii and 0.7 Å of both atoms' shortest: N–Ni 5.6 per nm² at 1.98–2.01 Å, Mo–Ni 27.8 per nm² at 2.48–3.12 Å, Mo–P 7.4 per nm² at 2.52–2.77 Å", "structure": {"cell_A": [[4.317, 0.0, 0.0], [0.0, 12.508, 0.0], [0.0, 0.0, 36.0]], "symbols": "Ni Ni P Ni P Ni Ni Ni Ni Ni Ni P Ni P Ni Ni Ni Ni P Ni P Ni Ni Ni Ni Ni Ni P Ni P Ni Ni Ni Ni P Ni P Ni Ni Ni Ni Ni Ni P Ni P Ni Ni Ni Ni P Ni P Ni Ni Ni Ni Ni Ni P Ni P Ni Ni Mo N Mo Mo N Mo Mo N Mo Mo N Mo Mo N Mo Mo N Mo Mo N Mo Mo N Mo Mo N Mo Mo N Mo Mo N Mo Mo N Mo Mo N Mo Mo N Mo Mo N Mo Mo N Mo Mo N Mo Mo N Mo", "substrate_atoms": 64, "positions_from_the_learned_potential_A": [[3.35, 5.36, 6.51], [0.02, 2.96, 6.56], [1.19, 4.74, 6.68], [3.26, 0.66, 6.79], [1.12, 1.2, 7.11], [2.26, 3.03, 7.59], [2.17, 5.59, 8.58], [4.3, 4.32, 8.64], [4.31, 1.93, 8.94], [2.14, 0.71, 9.07], [2.2, 3.34, 9.97], [0.99, 5.22, 10.3], [3.16, 5.62, 10.88], [1.16, 1.64, 10.84], [4.3, 3.45, 11.2], [3.34, 1.04, 11.26], [1.19, 5.22, 12.57], [2.14, 2.85, 12.57], [3.34, 4.64, 12.98], [0.98, 0.68, 12.92], [3.16, 1.07, 13.48], [0.03, 2.94, 13.87], [0.05, 5.62, 14.74], [2.19, 4.36, 14.87], [2.06, 2.0, 15.09], [4.3, 0.66, 15.28], [0.21, 3.49, 16.27], [3.19, 5.36, 16.58], [1.01, 5.78, 17.24], [3.3, 1.75, 16.84], [2.37, 3.57, 17.47], [1.14, 1.25, 17.32], [1.19, 11.62, 6.51], [2.18, 9.21, 6.56], [3.35, 10.99, 6.68], [1.1, 6.92, 6.79], [3.28, 7.45, 7.11], [0.1, 9.29, 7.59], [0.01, 11.84, 8.58], [2.14, 10.58, 8.64], [2.15, 8.19, 8.94], [4.3, 6.96, 9.07], [0.04, 9.59, 9.97], [3.15, 11.47, 10.3], [1.0, 11.88, 10.88], [3.32, 7.9, 10.84], [2.14, 9.71, 11.2], [1.18, 7.3, 11.26], [3.34, 11.47, 12.57], [4.3, 9.09, 12.56], [1.17, 10.9, 12.98], [3.15, 6.92, 12.94], [1.0, 7.33, 13.49], [2.19, 9.19, 13.84], [2.18, 11.87, 14.73], [4.31, 10.61, 14.85], [4.22, 8.26, 15.12], [2.16, 6.95, 15.29], [2.24, 9.75, 16.21], [0.98, 11.61, 16.6], [3.06, 12.0, 17.31], [1.13, 8.0, 16.9], [0.04, 9.82, 17.37], [3.22, 7.49, 17.45], [0.86, 5.58, 29.19], [3.02, 5.57, 29.49], [3.19, 3.49, 29.13], [0.9, 7.66, 27.44], [0.98, 5.58, 27.18], [3.1, 5.58, 27.3], [3.12, 7.66, 25.25], [0.98, 7.67, 25.33], [0.87, 5.58, 25.1], [3.1, 5.58, 23.42], [2.94, 7.66, 23.17], [0.79, 3.49, 23.26], [0.83, 5.58, 21.24], [2.98, 5.58, 21.35], [2.8, 3.49, 21.08], [0.79, 7.66, 19.35], [0.61, 5.56, 19.18], [2.8, 5.55, 19.28], [0.86, 1.41, 29.19], [3.02, 1.4, 29.49], [3.19, 11.83, 29.13], [0.9, 3.49, 27.44], [0.98, 1.41, 27.18], [3.1, 1.41, 27.3], [3.12, 3.49, 25.25], [0.98, 3.5, 25.33], [0.87, 1.41, 25.1], [3.1, 1.41, 23.43], [2.95, 3.5, 23.18], [0.8, 11.82, 23.25], [0.84, 1.38, 21.26], [2.98, 1.4, 21.38], [2.85, 11.83, 21.07], [0.73, 3.49, 19.36], [0.62, 1.42, 19.21], [2.82, 1.41, 19.29], [0.86, 9.75, 29.19], [3.02, 9.74, 29.49], [3.19, 7.66, 29.13], [0.9, 11.83, 27.44], [0.98, 9.74, 27.18], [3.1, 9.75, 27.3], [3.12, 11.83, 25.25], [0.98, 11.83, 25.33], [0.87, 9.75, 25.1], [3.08, 9.75, 23.39], [2.95, 11.83, 23.18], [0.79, 7.68, 23.25], [0.83, 9.76, 21.29], [3.04, 9.75, 21.29], [2.85, 7.67, 21.07], [0.8, 11.83, 19.28], [0.63, 9.75, 19.22], [2.68, 9.78, 19.24]], "relaxed_positions_A": [[3.35, 5.36, 6.51], [0.02, 2.96, 6.56], [1.19, 4.74, 6.68], [3.26, 0.66, 6.79], [1.12, 1.2, 7.11], [2.26, 3.03, 7.59], [2.17, 5.59, 8.58], [4.3, 4.32, 8.64], [4.31, 1.93, 8.94], [2.14, 0.71, 9.07], [2.2, 3.34, 9.97], [0.99, 5.22, 10.3], [3.16, 5.62, 10.88], [1.16, 1.64, 10.84], [4.3, 3.45, 11.2], [3.34, 1.04, 11.26], [1.19, 5.22, 12.58], [2.15, 2.83, 12.59], [3.34, 4.63, 12.99], [1.0, 0.67, 12.94], [3.18, 1.07, 13.5], [0.04, 2.95, 13.91], [0.06, 5.6, 14.76], [2.18, 4.36, 14.88], [2.07, 1.98, 15.12], [4.32, 0.65, 15.31], [0.2, 3.49, 16.33], [3.19, 5.34, 16.6], [1.01, 5.77, 17.28], [3.3, 1.75, 16.87], [2.35, 3.56, 17.49], [1.14, 1.2, 17.38], [1.19, 11.62, 6.51], [2.18, 9.21, 6.56], [3.35, 10.99, 6.68], [1.1, 6.92, 6.79], [3.28, 7.45, 7.11], [0.1, 9.29, 7.59], [0.01, 11.84, 8.58], [2.14, 10.58, 8.64], [2.15, 8.19, 8.94], [4.3, 6.96, 9.07], [0.04, 9.59, 9.97], [3.15, 11.47, 10.3], [1.0, 11.88, 10.88], [3.32, 7.9, 10.84], [2.14, 9.71, 11.2], [1.18, 7.3, 11.26], [3.35, 11.47, 12.57], [4.31, 9.08, 12.58], [1.17, 10.89, 12.99], [3.16, 6.91, 12.95], [1.02, 7.33, 13.51], [2.21, 9.2, 13.88], [2.2, 11.85, 14.74], [4.33, 10.61, 14.88], [4.25, 8.24, 15.15], [2.18, 6.94, 15.32], [2.27, 9.73, 16.27], [1.02, 11.6, 16.61], [3.1, 12.0, 17.34], [1.13, 7.97, 16.93], [0.08, 9.81, 17.41], [3.22, 7.49, 17.49], [0.9, 5.57, 29.26], [3.06, 5.55, 29.56], [3.23, 3.47, 29.2], [0.95, 7.65, 27.5], [1.02, 5.56, 27.25], [3.14, 5.56, 27.37], [3.17, 7.65, 25.31], [1.03, 7.65, 25.39], [0.91, 5.57, 25.16], [3.06, 5.56, 23.48], [2.95, 7.65, 23.22], [0.79, 3.48, 23.3], [0.84, 5.57, 21.34], [2.98, 5.57, 21.41], [2.84, 3.47, 21.12], [0.76, 7.65, 19.41], [0.71, 5.55, 19.25], [2.89, 5.53, 19.31], [0.9, 1.4, 29.26], [3.06, 1.39, 29.56], [3.23, 11.81, 29.2], [0.95, 3.48, 27.5], [1.02, 1.39, 27.25], [3.14, 1.39, 27.37], [3.17, 3.48, 25.31], [1.03, 3.48, 25.39], [0.91, 1.4, 25.16], [3.06, 1.39, 23.49], [2.97, 3.48, 23.22], [0.8, 11.81, 23.3], [0.85, 1.38, 21.37], [3.01, 1.39, 21.44], [2.86, 11.82, 21.1], [0.69, 3.48, 19.4], [0.69, 1.4, 19.31], [2.87, 1.41, 19.33], [0.9, 9.74, 29.26], [3.06, 9.72, 29.56], [3.23, 7.64, 29.2], [0.95, 11.82, 27.5], [1.02, 9.73, 27.25], [3.14, 9.73, 27.37], [3.17, 11.82, 25.31], [1.03, 11.82, 25.39], [0.91, 9.74, 25.16], [3.04, 9.73, 23.47], [2.96, 11.82, 23.21], [0.79, 7.66, 23.29], [0.81, 9.74, 21.38], [2.98, 9.74, 21.37], [2.87, 7.65, 21.11], [0.74, 11.82, 19.35], [0.71, 9.75, 19.29], [2.79, 9.75, 19.3]], "largest_force_eV_per_A": 0.057}, "run_times": ["structure search with the learned potential PET-MAD and D3 (118 atoms): 215 s on 16 vCPUs (Intel Xeon).", "r²SCAN+rVV10 relaxation of a slab in our DFT code, 3 runs (54 to 118 atoms): 52 to 675 s each on 16 vCPUs (AMD EPYC).", "r²SCAN+rVV10 single point of a slab in our DFT code, 3 runs (54 to 118 atoms): 50 to 330 s each on 16 vCPUs (AMD EPYC)."]}